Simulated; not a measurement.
{"formula": "Fr3MoF8", "space_group": "I-42m", "property": "orbital make-up of the electronic states", "method": {"name": "r²SCAN+U (U = 2.7 eV on Mo), with Löwdin's projections of the states", "program": "our DFT code", "known_error": "In our tests on eleven compounds of Cr to Ni, VASP's U, which acts on other orbitals than our DFT code's, gave the d states 1 to 9 points more of the valence edge, in one made the lowest empty state another band's, and moved the d states' centre up by up to 0.4 eV and the anion's p down by up to 0.6 in the five where those were compared, while another choice of orbitals often changes a share by 10 to 60% of itself."}, "notes": ["Our DFT code projects the states on free atoms' orbitals, made orthogonal by Löwdin's method, and our own script averages over energy, so counts and shares are approximate.", "A shell's centre is the mean energy of the middle 80% of its filled states, over all its element's atoms, and its marks are the means around their 10% and 90% points. Its count includes its share of the bonds, so a formally empty shell has one too.", "What a shell has below the lowest energy that is counted, as in the 2s bands of N, O and F, is left out, so its count can be short.", "Energies are from the valence-band top, and states are counted down to −12 eV. A shell may have gaps between its marks, so its centre is a mean and needn't be a level. Weight in a distant band can pull a mark far out, and the centre too.", "The U lowers the filled states of the shell that it acts on and raises the empty ones, so these figures depend on its size.", "The shares of the highest filled and the lowest empty state are means over any states that are degenerate with them. Those within 0.3 eV can differ, since a flatter band nearby can outweigh that state.", "The rest of the states lies in shells that aren't named, such as most elements' outer s, or in no orbital, as between the atoms. Most metals' empty p shells aren't projected on, so their neighbours' counts and shares take in part of that weight.", "The values leave out spin–orbit coupling.", "The remaining notes are on the crystal's structure and ground state.", "Nearly all the compounds of Fr from which the hull is built are copies of like elements' compounds, so a missing competing phase is likelier than usual.", "The gap in r²SCAN+U may be too narrow, but a U on Mo or W can also open a gap in a crystal that is really a metal.", "r²SCAN+U can choose the wrong magnetic order, or give one to a crystal that really has none.", "A U can give moments to a compound with one d electron that really has none, as it does the metal SrVO₃, and VO₂, whose ions really pair."], "caution": "The crystal's structure or ground state is in some doubt; see the notes after the results.", "values": {"filled_shells": {"Mo 4d": {"electrons_per_atom": 3.1, "centre_eV": -4.72, "lower_mark_eV": -6.2, "upper_mark_eV": -0.1}, "F 2p": {"electrons_per_atom": 5.6, "centre_eV": -3.33, "lower_mark_eV": -5.6, "upper_mark_eV": -1.9}}, "shares_within_0.3_eV_of_the_valence_band_top_percent": {"Mo 4d": 53, "F 2p": 42, "the rest": 5}, "shares_within_0.3_eV_of_the_conduction_band_bottom_percent": {"Mo 4d": 65, "F 2p": 28, "the rest": 8}, "shares_of_the_highest_filled_state_percent": {"Mo 4d": 52, "F 2p": 43, "the rest": 5}, "shares_of_the_lowest_empty_state_percent": {"Mo 4d": 66, "F 2p": 26, "the rest": 9}, "other_spins_edge_below_the_valence_band_top_eV": 1.59, "other_spins_edge_above_the_conduction_band_bottom_eV": 0.41, "top_and_bottom_have_opposite_spins": false}, "structure": {"cell": {"a": 7.264, "c": 9.186}, "sites": [["Fr", "2a", 0, 0, 0], ["Fr", "4d", 0, 0.5, 0.25], ["Mo", "2b", 0, 0, 0.5], ["F", "8i", 0.1137, 0.1137, 0.3244], ["F", "8i", 0.1879, 0.1879, 0.5649]], "relaxed_in": "r²SCAN+U (U = 2.7 eV on Mo)", "starting_structure": "a guess, made by putting other elements into another crystal's structure, with its cell estimated from like compounds, by learned potentials and a fit to DFT's volumes"}, "ground_state": {"method": "r²SCAN+U", "program": "our DFT code", "energy_above_hull_meV_per_atom": 0, "magnetic_order": "ferromagnetic", "kind_of_order_is_decided_in_this_method": false}, "notes_on_the_results": {"notes": ["The remaining notes are on the crystal's structure and ground state.", "The magnetic order is undecided, since the lowest states are too close to rank with confidence.", "The gap depends on the order: in r²SCAN+U and on the same k-points, another state, with opposed spins and no net moment, has a gap that is 0.11 eV wider.", "The electrons with a U may settle in several states, and this is the lowest that a search found in this cell."]}, "run_times": {"this_property": ["Our DFT code, r²SCAN+U single point with density of states (12 atoms, 5×5×5 k-mesh, 11×11×11 k-mesh for the density of states, spin-polarised): 38 s on 16 vCPUs (AMD EPYC)."]}}